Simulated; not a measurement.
{"defect": "Ga in place of As (an antisite)", "place": "0.9 Å into the GaAs from interface 1, the (001) interface of GaAs under Al₀.₂₅Ga₀.₇₅As", "stack": "Al₀.₂₅Ga₀.₇₅As on GaAs(001)", "series": ["Ga on the As site of GaAs in a stack of Al₀.₂₅Ga₀.₇₅As on GaAs(001), by its depth at interface 1, the (001) interface of GaAs under Al₀.₂₅Ga₀.₇₅As"], "model": "The clean cell has 192 atoms and is 11.3 × 11.3 Å in the plane. It repeats 18 Å of GaAs and 16 Å of Al₀.₂₅Ga₀.₇₅As, with no vacuum. The cell is a coherent (001) superlattice of 18 Å of GaAs and 16 Å of Al₀.₂₅Ga₀.₇₅As, with GaAs's r²SCAN lattice constant in the plane (a = 5.668 Å). An alloy is ordered, so that each site's four neighbours have their sublattice's mean composition, and its band edges differ somewhat from a random one's. The alloy's cation planes are in turn pure Ga and half Al, so its nearest Al lies 3.5 Å from interface 1 and 0.7 Å from interface 2. It was built from the ideal lattices, and r²SCAN relaxed its atoms and its period.", "method": "Plane-wave PAW DFT in our DFT code, with waves that fade out about a cutoff of 510 eV and end at 561, the one k-point (¼, ¼, ¼) and 0.01 eV of Gaussian smearing. The meta-GGA r²SCAN and the screened hybrid HSE06 each relaxed all the atoms, at a fixed lattice. The learned potential PET-MAD, which knows no charge, relaxed 46 starts near this site and proposed 10 forms. Rough neutral single points, and then the relaxed states' orbitals, suggested which charges could be stable with the Fermi level between about -0.3 and 1.5 eV on HSE06's scale below. No charge past ±4 was tried, nor past ±2 in a cell that differs from the clean one only by an O atom or an added H. r²SCAN relaxed the likeliest forms, and some that were built by rule, with the charge +4, +3, +2, +1, 0, −1 or −2. In each charge that it held, it also relaxed any new form among the lowest two that another learned potential found from those forms and 32 or more distortions. That search had two rounds, whose starts and forms are counted together, repeats included. The second had more and other distortions, and handed up to twice as many forms to r²SCAN. HSE06 relaxed the lowest of them and further starts, with the charge +2, +1, 0, −1 or −2. Each charge's lowest state was then solved again, in every functional, with a free spin and a search for lower electronic states. A charge counts only if it stays at the defect. Its periodic images are removed by this study's own solution of Komsa and Pasquarello's model, with a Gaussian charge and a fitted dipole between layers of calculated permittivity, lined up at the far atoms. As a check, HSE06 relaxed each state again in a cell of twice the area, without that search. A layer's band edges are calculated apart, in the same functional on a k-mesh, and lined up by the potential at its inner atoms. They are the bulk material's, and lack a thin layer's confinement, though a monolayer's are those of the lone sheet. A crystal's have r²SCAN's shift from spin–orbit coupling, which nothing else has, and a glass's lie in the tails of its bands. No energy has vibrations or temperature.", "known_errors": "Against 10 measured levels of dangling bonds at Si and SiC under SiO₂, HSE06 was 0.58 eV off on average (28% of the gap). That failed our check, as it did no better between like cases than predicting no change. On Si its +1/0 levels were on average 0.31 eV too low (28%), and its 0/−1 levels 0.13 eV too high (12%). On SiC those of a C adatom over a second-layer C, which may not be the measured centre, were 2.01 eV too high (62%). Against 46 measured levels of main-group defects in bulk crystals, placed in the middle of such stacks' channels, HSE06 gave a value for 43, and was 0.13 eV off on average (7% of the gap). That missed our marks, but beat predicting no change between like cases. Against 24 measured levels of transition metals placed likewise, HSE06 was 0.18 eV off on average (13% of the gap). That passed our check. Against 7 measured valence offsets of heterojunctions, HSE06 was 0.12 eV off on average (23% of their size). That missed our marks, but beat predicting no change between like cases. HSE06's isotropic hyperfine couplings were a median of 22% from 9 measured ones. That missed our marks, but beat predicting no change between like cases. A 4×4 k-mesh moved r²SCAN's formation energies of seven defects by up to 0.03 eV (about 1%) in a stack on Si that is 12 Å wide, and a Si vacancy's by 0.18 eV (about 5%) in one of 11 Å. The search for forms had one round unless the method says two, and it can miss a lower one, above all in a glass. After one round, a harder search put some charge over 0.1 eV lower in r²SCAN in 18 of 70 random defects, by 0.55 eV on average (19% of those formation energies) and up to 1.3. After two, a third round did so in 8 of 50 others, by 0.47 eV on average (23% of those formation energies) and up to 1.0. A state with fewer than two unpaired electrons had our DFT code's light search for lower electronic states, and its standard one lowered none of 180 such states. In 139 defects, VASP's r²SCAN levels on the same structures differed by 0.02 eV on average (0.8% of the first layer's HSE06 gap).", "notes": ["A cell of twice the area moves HSE06's energy of charge +2 by +0.25 eV, +1 by +0.22 eV, 0 by +0.30 eV and −1 by +0.16 eV, so the values aren't converged to better than that.", "At a level outside the gap of GaAs, one of the two charges would in time give its carrier to those bands. It stays at the defect here, since this thin cell's gap is wider or its own atoms hold it."], "conventions": "Edges, levels and orbitals count from each functional's own valence edge of GaAs, where that layer comes nearest to the defect. A formation energy has the Fermi level there, and exchanges atoms with α-Ga and grey As. A solid element has its r²SCAN structure, with rVV10 for As, a dense k-mesh, and no spin unless it's Cr, Mn, Fe, Co or Ni. A hybrid's energy for a metal is a doubtful zero, as the program often warned there of an unstable state, and its search lowered Co and Ni by 0.1 to 0.3 eV an atom. Atoms keep their numbers in the clean stack. The near atoms' places count from the defect's centre, with z across the layers. Each is at its periodic image nearest that, so a bond may cross the cell's edge. An IAO charge is an atom's charge in our DFT code's intrinsic atomic orbitals. A distortion includes any shift of whole layers against each other, which so small a cell can exaggerate.", "the_site_in_the_clean_stack_in_HSE06": {"atoms": [{"atom": "As97", "bonds_angstrom": ["Ga 2.454", "Ga 2.455", "Ga 2.455", "Ga 2.455"], "bond_angles_degrees": [109.4, 109.4, 109.5, 109.5, 109.5, 109.5], "iao_charge": -0.08}]}, "band_edges_eV": {"HSE06": {"GaAs": {"valence": 0.0, "conduction": 1.25}, "Al₀.₂₅Ga₀.₇₅As": {"valence": -0.14, "conduction": 1.43}}, "HISS": {"GaAs": {"valence": 0.0, "conduction": 1.62}, "Al₀.₂₅Ga₀.₇₅As": {"valence": -0.15, "conduction": 1.8}}, "TASK": {"GaAs": {"valence": 0.0, "conduction": 1.56}, "Al₀.₂₅Ga₀.₇₅As": {"valence": -0.16, "conduction": 1.76}}, "r²SCAN": {"GaAs": {"valence": 0.0, "conduction": 0.85}, "Al₀.₂₅Ga₀.₇₅As": {"valence": -0.14, "conduction": 1.06}}, "G₀W₀ from HSE06, in the bulk crystal, on HSE06's scale, with no like correction to the defect's levels": {"known_error": "G₀W₀'s edges aren't shown to be better than the hybrids'. It has no vertex terms or vibrations, its gap of Si is 1.41 eV, or 26% over the 1.12 measured at room temperature, and a start from r²SCAN made seven crystals' gaps 6 to 15% narrower.", "GaAs": {"valence": -0.58, "conduction": 0.91}, "Al₀.₂₅Ga₀.₇₅As": {"valence": -0.73, "conduction": 1.12}}}, "lowest held charges as the Fermi level rises through the gap of GaAs": {"HSE06": ["+1", "0", "−1", "−2"], "HISS": ["+1", "0", "−1", "−2"], "TASK": ["0", "−1", "−2"], "r²SCAN": ["0", "−1", "−2"]}, "charge_transition_levels": [{"charges": "+2/+1", "eV": {"HSE06": -0.24, "HISS": -0.2, "TASK": -0.42}, "against GaAs": {"under the valence edge": ["HSE06", "HISS", "TASK"]}, "in_HSE06": {"both_charges_can_be_the_lowest": true, "from the edges of GaAs, eV": {"over_valence": -0.24, "under_conduction": 1.48}, "from the edges of Al₀.₂₅Ga₀.₇₅As, eV": {"over_valence": -0.1, "under_conduction": 1.67}, "at the fixed atoms of charge +2": {"vertical_level_eV": 0.01, "relaxation_energy_eV": 0.24}, "eV in a cell of twice the area": -0.27}}, {"charges": "+1/0", "eV": {"HSE06": 0.03, "HISS": 0.19, "TASK": -0.11, "r²SCAN": -0.13}, "against GaAs": {"in the gap": ["HSE06", "HISS"], "under the valence edge": ["TASK", "r²SCAN"]}, "in_HSE06": {"both_charges_can_be_the_lowest": true, "note": "The two charges differ in their bonds, so the distortion and any relaxation energy include that rebonding, which may have a barrier.", "from the edges of GaAs, eV": {"over_valence": 0.03, "under_conduction": 1.22}, "from the edges of Al₀.₂₅Ga₀.₇₅As, eV": {"over_valence": 0.17, "under_conduction": 1.41}, "at the fixed atoms of charge +1": {"vertical_level_eV": 0.22, "relaxation_energy_eV": 0.19}, "eV in a cell of twice the area": 0.11}}, {"charges": "0/−1", "eV": {"HSE06": 0.38, "HISS": 0.46, "TASK": 0.26, "r²SCAN": 0.18}, "against GaAs": {"in the gap": ["HSE06", "HISS", "TASK", "r²SCAN"]}, "in_HSE06": {"both_charges_can_be_the_lowest": true, "mass_weighted_distortion_angstrom_root_u": 2.6, "from the edges of GaAs, eV": {"over_valence": 0.38, "under_conduction": 0.87}, "from the edges of Al₀.₂₅Ga₀.₇₅As, eV": {"over_valence": 0.52, "under_conduction": 1.05}, "at the fixed atoms of charge 0": {"vertical_level_eV": 0.61, "relaxation_energy_eV": 0.23}, "at the fixed atoms of charge −1": {"vertical_level_eV": 0.21, "relaxation_energy_eV": 0.17}, "eV in a cell of twice the area": 0.24}}, {"charges": "−1/−2", "eV": {"HSE06": 0.76, "HISS": 0.9, "TASK": 0.69, "r²SCAN": 0.56}, "against GaAs": {"in the gap": ["HSE06", "HISS", "TASK", "r²SCAN"]}, "in_HSE06": {"both_charges_can_be_the_lowest": true, "mass_weighted_distortion_angstrom_root_u": 2.5, "from the edges of GaAs, eV": {"over_valence": 0.76, "under_conduction": 0.49}, "from the edges of Al₀.₂₅Ga₀.₇₅As, eV": {"over_valence": 0.89, "under_conduction": 0.68}, "at the fixed atoms of charge −1": {"vertical_level_eV": 1.0, "relaxation_energy_eV": 0.24}, "at the fixed atoms of charge −2": {"vertical_level_eV": 0.55, "relaxation_energy_eV": 0.21}, "eV in a cell of twice the area": 0.61}}], "U = E(q+1) + E(q−1) − 2E(q), in eV, by q": {"+1": {"HSE06": 0.26, "HISS": 0.39, "TASK": 0.31}, "0": {"HSE06": 0.35, "HISS": 0.27, "TASK": 0.37, "r²SCAN": 0.32}, "−1": {"HSE06": 0.37, "HISS": 0.44, "TASK": 0.44, "r²SCAN": 0.37}}, "charge_states": [{"charge": "+2", "formation_energy_eV": {"HSE06": 2.85, "HISS": 2.91}, "in_HSE06": {"net_spin_moment_mu_B": 0, "atoms": [{"atom": "Ga193", "bonds_angstrom": {"Ga93": 2.436, "Ga89": 2.443}, "bond_angles_degrees": [126.8], "iao_charge": 0.09}], "new_bonds_angstrom": {"Ga89–Ga193": 2.44, "Ga93–Ga193": 2.44}, "largest_move_of_a_host_atom_angstrom": {"within 5 Å": 0.35, "beyond": 0.06}, "localised_orbitals": [{"eV": 0.03, "spin": "both", "filling": 0.0, "share_on_the_near_atoms": 0.69, "largest_shares": {"Ga193": 0.22, "Ga105": 0.08, "Ga109": 0.08, "Ga89": 0.04}}, {"eV": 0.39, "spin": "both", "filling": 0.0, "share_on_the_near_atoms": 0.75, "largest_shares": {"Ga193": 0.24, "Ga109": 0.12, "Ga105": 0.12, "As102": 0.06}}], "included_correction_for_periodic_images_eV": 0.1, "near_atoms_angstrom": {"Ga193": [0.0, 0.0, -0.11], "Ga89": [-1.54, -1.54, -1.2], "Ga93": [1.54, 1.54, -1.2], "Ga105": [-1.62, 1.61, 1.8], "Ga109": [1.62, -1.62, 1.8], "As87": [-2.83, -0.02, -2.66], "As82": [-0.02, -2.83, -2.66], "As85": [2.83, 0.02, -2.67], "As81": [0.02, 2.83, -2.67], "As103": [-2.84, 2.84, 0.11], "As102": [2.84, -2.84, 0.11], "As104": [-2.92, -2.92, 0.2], "As101": [2.92, 2.92, 0.2], "As113": [0.05, 2.84, 3.02], "As117": [2.85, 0.05, 3.02], "As119": [-2.86, -0.05, 3.02], "As114": [-0.05, -2.86, 3.02]}}, "change of HSE06's formation energy in a cell of twice the area, eV": 0.25}, {"charge": "+1", "formation_energy_eV": {"HSE06": 2.61, "HISS": 2.71, "r²SCAN": 2.54}, "in_HSE06": {"net_spin_moment_mu_B": 1, "atoms": [{"atom": "Ga193", "bonds_angstrom": {"Ga93": 2.422, "Ga89": 2.426, "Ga109": 2.568}, "bond_angles_degrees": [113.3, 113.6, 120.7], "iao_charge": -0.02}], "new_bonds_angstrom": {"Ga89–Ga193": 2.43, "Ga93–Ga193": 2.42, "Ga109–Ga193": 2.57}, "largest_move_of_a_host_atom_angstrom": {"within 5 Å": 0.37, "beyond": 0.05}, "hirshfeld_spins": {"Ga193": 0.23, "Ga109": 0.17, "Ga89": 0.05, "As117": 0.05}, "hyperfine_couplings_MHz": [{"atom": "Ga109", "isotope": "Ga-69", "isotropic": 210.7, "principal_values": [152.0, 152.5, 327.6]}, {"atom": "Ga193", "isotope": "Ga-69", "isotropic": -95.8, "principal_values": [-180.2, -177.4, 70.3]}, {"atom": "Ga89", "isotope": "Ga-69", "isotropic": 39.0, "principal_values": [21.8, 24.3, 70.9]}, {"atom": "As117", "isotope": "As-75", "isotropic": 19.7, "principal_values": [1.1, 3.8, 54.2]}], "localised_orbitals": [{"eV": 0.2, "spin": "down", "filling": 0.0, "share_on_the_near_atoms": 0.7, "largest_shares": {"Ga193": 0.2, "Ga109": 0.15, "Ga89": 0.05, "Ga93": 0.04}}, {"eV": 0.61, "spin": "up", "filling": 0.0, "share_on_the_near_atoms": 0.74, "largest_shares": {"Ga193": 0.23, "Ga105": 0.22, "As103": 0.05, "As113": 0.04}}, {"eV": 0.7, "spin": "down", "filling": 0.0, "share_on_the_near_atoms": 0.75, "largest_shares": {"Ga193": 0.23, "Ga105": 0.21, "As103": 0.06, "As102": 0.05}}], "included_correction_for_periodic_images_eV": 0.03, "near_atoms_angstrom": {"Ga193": [0.14, -0.13, -0.03], "Ga89": [-1.51, -1.47, -1.21], "Ga93": [1.47, 1.51, -1.2], "Ga109": [1.46, -1.47, 1.72], "Ga105": [-1.63, 1.63, 1.81], "As82": [-0.03, -2.82, -2.66], "As85": [2.83, 0.03, -2.66], "As87": [-2.85, -0.02, -2.68], "As81": [0.02, 2.85, -2.68], "As102": [2.82, -2.82, 0.16], "As103": [-2.83, 2.84, 0.11], "As104": [-2.89, -2.89, 0.18], "As101": [2.89, 2.89, 0.18], "As113": [0.06, 2.84, 3.02], "As119": [-2.85, -0.06, 3.02], "As117": [2.86, 0.02, 3.04], "As114": [-0.01, -2.87, 3.04]}}, "change of HSE06's formation energy in a cell of twice the area, eV": 0.22}, {"charge": "0", "formation_energy_eV": {"HSE06": 2.64, "HISS": 2.9, "r²SCAN": 2.41}, "in_HSE06": {"net_spin_moment_mu_B": 0, "atoms": [{"atom": "Ga193", "bonds_angstrom": {"Ga89": 2.383, "Ga93": 2.384, "Ga105": 2.607, "Ga109": 2.61}, "bond_angles_degrees": [93.9, 111.1, 111.1, 111.3, 111.3, 116.0], "iao_charge": -0.17}], "new_bonds_angstrom": {"Ga89–Ga193": 2.38, "Ga93–Ga193": 2.38, "Ga105–Ga193": 2.61, "Ga109–Ga193": 2.61}, "largest_move_of_a_host_atom_angstrom": {"within 5 Å": 0.21, "beyond": 0.05}, "localised_orbitals": [{"eV": 0.59, "spin": "both", "filling": 0.0, "share_on_the_near_atoms": 0.73, "largest_shares": {"Ga193": 0.19, "Ga109": 0.12, "Ga105": 0.12, "As102": 0.08}}], "included_correction_for_periodic_images_eV": -0.01, "near_atoms_angstrom": {"Ga193": [0.0, 0.0, 0.0], "Ga89": [-1.43, -1.43, -1.26], "Ga93": [1.43, 1.43, -1.26], "Ga105": [-1.35, 1.35, 1.78], "Ga109": [1.35, -1.35, 1.78], "As102": [2.74, -2.74, 0.18], "As103": [-2.74, 2.74, 0.18], "As87": [-2.86, -0.03, -2.71], "As85": [2.86, 0.03, -2.71], "As82": [-0.03, -2.86, -2.71], "As81": [0.03, 2.86, -2.71], "As104": [-2.85, -2.85, 0.15], "As101": [2.86, 2.86, 0.15], "As117": [2.87, 0.05, 3.07], "As119": [-2.87, -0.04, 3.07], "As114": [-0.04, -2.87, 3.07], "As113": [0.05, 2.87, 3.07]}}, "change of HSE06's formation energy in a cell of twice the area, eV": 0.3, "higher_forms_without_the_electronic_search": {"HSE06": [{"eV_higher": 0.07, "net_spin_moment_mu_B": 2, "new_bonds_angstrom": {"Ga89–Ga193": 2.43, "Ga93–Ga193": 2.42, "Ga105–Ga193": 2.56, "Ga109–Ga193": 2.56}}], "r²SCAN": [{"eV_higher": 0.06, "net_spin_moment_mu_B": 2, "new_bonds_angstrom": {"Ga89–Ga193": 2.42, "Ga93–Ga193": 2.41, "Ga105–Ga193": 2.53, "Ga109–Ga193": 2.53}}]}}, {"charge": "−1", "formation_energy_eV": {"HSE06": 3.02, "HISS": 3.37, "r²SCAN": 2.59}, "in_HSE06": {"net_spin_moment_mu_B": 1, "atoms": [{"atom": "Ga193", "bonds_angstrom": {"Ga89": 2.381, "Ga93": 2.383, "Ga109": 2.477, "Ga105": 2.478}, "bond_angles_degrees": [102.3, 110.5, 110.5, 110.8, 110.9, 111.5], "iao_charge": -0.28}], "new_bonds_angstrom": {"Ga89–Ga193": 2.38, "Ga93–Ga193": 2.38, "Ga105–Ga193": 2.48, "Ga109–Ga193": 2.48}, "largest_move_of_a_host_atom_angstrom": {"within 5 Å": 0.1, "beyond": 0.04}, "hirshfeld_spins": {"Ga193": 0.22, "Ga105": 0.14, "Ga109": 0.14, "As102": 0.09}, "hyperfine_couplings_MHz": [{"atom": "Ga105", "isotope": "Ga-69", "isotropic": 401.7, "principal_values": [354.0, 357.6, 493.6]}, {"atom": "Ga109", "isotope": "Ga-69", "isotropic": 399.1, "principal_values": [351.7, 355.3, 490.2]}, {"atom": "As103", "isotope": "As-75", "isotropic": 66.6, "principal_values": [31.9, 34.1, 133.9]}, {"atom": "As102", "isotope": "As-75", "isotropic": 66.7, "principal_values": [32.0, 34.2, 133.9]}], "localised_orbitals": [{"eV": 0.15, "spin": "down", "filling": 1.0, "share_on_the_near_atoms": 0.65, "largest_shares": {"Ga193": 0.17, "Ga109": 0.06, "Ga105": 0.06, "Ga89": 0.06}}, {"eV": 0.22, "spin": "up", "filling": 1.0, "share_on_the_near_atoms": 0.63, "largest_shares": {"Ga193": 0.14, "Ga105": 0.09, "Ga109": 0.09, "As102": 0.07}}, {"eV": 0.95, "spin": "down", "filling": 0.0, "share_on_the_near_atoms": 0.75, "largest_shares": {"Ga193": 0.19, "Ga105": 0.13, "Ga109": 0.13, "As102": 0.08}}], "included_correction_for_periodic_images_eV": 0.02, "near_atoms_angstrom": {"Ga193": [0.0, 0.0, 0.11], "Ga93": [1.39, 1.39, -1.22], "Ga89": [-1.39, -1.39, -1.23], "Ga105": [-1.36, 1.37, 1.67], "Ga109": [1.37, -1.36, 1.67], "As81": [0.02, 2.85, -2.68], "As85": [2.85, 0.02, -2.68], "As87": [-2.85, -0.02, -2.68], "As82": [-0.02, -2.85, -2.68], "As103": [-2.8, 2.8, 0.19], "As102": [2.8, -2.8, 0.19], "As104": [-2.84, -2.84, 0.15], "As101": [2.85, 2.85, 0.15], "As119": [-2.86, -0.01, 3.05], "As114": [-0.01, -2.86, 3.05], "As113": [0.01, 2.86, 3.05], "As117": [2.86, 0.01, 3.05]}}, "change of HSE06's formation energy in a cell of twice the area, eV": 0.16}, {"charge": "−2", "formation_energy_eV": {"HSE06": 3.78, "HISS": 4.27, "r²SCAN": 3.15}, "in_HSE06": {"net_spin_moment_mu_B": 0, "atoms": [{"atom": "Ga193", "bonds_angstrom": {"Ga109": 2.37, "Ga105": 2.37, "Ga89": 2.373, "Ga93": 2.376}, "bond_angles_degrees": [108.1, 109.1, 109.2, 109.7, 109.8, 110.9], "iao_charge": -0.39}], "new_bonds_angstrom": {"Ga89–Ga193": 2.37, "Ga93–Ga193": 2.38, "Ga105–Ga193": 2.37, "Ga109–Ga193": 2.37}, "largest_move_of_a_host_atom_angstrom": {"within 5 Å": 0.1, "beyond": 0.04}, "localised_orbitals": [{"eV": 0.28, "spin": "both", "filling": 1.0, "share_on_the_near_atoms": 0.67, "largest_shares": {"Ga193": 0.17, "Ga93": 0.12, "Ga89": 0.12, "As101": 0.05}}, {"eV": 0.41, "spin": "both", "filling": 1.0, "share_on_the_near_atoms": 0.68, "largest_shares": {"Ga193": 0.17, "Ga89": 0.07, "Ga93": 0.06, "Ga105": 0.06}}, {"eV": 0.59, "spin": "both", "filling": 1.0, "share_on_the_near_atoms": 0.69, "largest_shares": {"Ga193": 0.17, "Ga109": 0.11, "Ga105": 0.11, "As102": 0.07}}], "included_correction_for_periodic_images_eV": 0.12, "near_atoms_angstrom": {"Ga193": [0.0, 0.0, 0.2], "Ga93": [1.36, 1.36, -1.19], "Ga89": [-1.36, -1.36, -1.19], "Ga109": [1.38, -1.38, 1.55], "Ga105": [-1.38, 1.39, 1.55], "As81": [0.02, 2.85, -2.66], "As85": [2.85, 0.02, -2.66], "As87": [-2.85, -0.02, -2.66], "As82": [-0.02, -2.85, -2.66], "As104": [-2.83, -2.83, 0.15], "As101": [2.83, 2.83, 0.16], "As102": [2.85, -2.85, 0.2], "As103": [-2.85, 2.85, 0.2], "As119": [-2.84, 0.03, 3.03], "As114": [0.03, -2.85, 3.03], "As117": [2.85, -0.02, 3.04], "As113": [-0.02, 2.85, 3.04]}}, "change of HSE06's formation energy in a cell of twice the area, eV": 0.01}], "to_add_to_HSE06's_formation_energies_eV": {"with Ga from GaAs that is in equilibrium with the element As": 0.93, "with As from GaAs that is in equilibrium with the element Ga": -0.93}, "charges_tried_and_not_held": {"r²SCAN": {"+4": "a hole lay in the stack's own filled states, wholly or in part", "+3": "a hole lay in the stack's own filled states, wholly or in part", "+2": "a hole lay in the stack's own filled states, wholly or in part"}}, "agreement_of_the_functionals": {"formation_energies_of_one_sign": "5 of 5"}, "run_times": ["r²SCAN relaxation in our DFT code, 17 runs (192 atoms): 116 to 595 s each on 16 vCPUs (AMD EPYC, Intel Xeon).", "search of the defect's forms with the learned potential PET-MAD, 2 runs (192 atoms): 80 to 84 s each on 16 vCPUs (AMD EPYC, Intel Xeon).", "r²SCAN single point with a search for lower states in our DFT code, 5 runs (192 atoms): 127 to 366 s each on 32 vCPUs (AMD EPYC).", "r²SCAN rough single points on the proposed forms in our DFT code, 3 runs (192 atoms): 62 to 256 s each on 16 vCPUs (AMD EPYC).", "r²SCAN relaxation in our DFT code, 10 runs (192 atoms): 178 to 611 s each on 32 vCPUs (AMD EPYC).", "relaxations with a learned potential, and not DFT, 8 runs (192 atoms): 4 to 9 s each on one shared H100.", "HSE06 relaxation in our DFT code (192 atoms): 215 s on 32 vCPUs (AMD EPYC).", "HSE06 single point with a search for lower states in our DFT code, 12 runs (192 atoms): 53 to 349 s each on one H100.", "HSE06 relaxation in our DFT code, 11 runs (192 to 384 atoms): 18 to 128 s each on one H100.", "HISS single point with a search for lower states in our DFT code, 6 runs (192 atoms): 67 to 103 s each on one H100.", "TASK single point with a search for lower states in our DFT code, 5 runs (192 atoms): 15 to 22 s each on one H100.", "TASK single point with a search for lower states in our DFT code (192 atoms): 129 s on 32 vCPUs (AMD EPYC).", "HSE06 relaxation in our DFT code (384 atoms): 46 s on one H200."]}